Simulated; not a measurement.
{"formula": "Zr2VSi2", "space_group": "P4/mbm", "property": "magnetocrystalline anisotropy and orbital moments", "method": {"name": "r²SCAN with spin–orbit coupling, in the projected form, by second variation, summed by tetrahedra, without the spins' canting", "program": "dft", "known_error": "On 20 ferromagnetic metals in our tests, given their measured structures and orders, it had the measured easy direction for 16 and the anisotropy constant within a factor of two for 10, but another order can reverse its sign. r²SCAN has no unique form for spins that can tilt. On 60 random magnets with small cells, in the DFT code but with smearing, older PAW data and coarser k-meshes, the spin–orbit part in its multicollinear form, which we trust less, differed from the projected form's by a median of 21%, and had the other sign for 6."}, "notes": ["The anisotropy is for 0 K, and includes the dipolar energy. We haven't tested the orbital moments against measurements.", "The remaining notes are on the crystal's structure and ground state.", "r²SCAN can give a metal moments that are too large, or that the real one lacks, and can choose the wrong order."], "values": {"anisotropy_constant_MJ_per_m3": 0.099, "anisotropy_energy_meV_per_magnetic_atom": 0.053, "easy_axis": "c", "hard_axis": "[110]", "direction_is_clear_of_the_k_point_error": true, "orbital_moments_μB": {"spins along c": {"V": -0.027}, "spins along [1 −1 0]": {"V": -0.03}}}, "structure": {"cell": {"a": 6.696, "c": 3.817}, "sites": [["Zr", "4g", 0.1742, 0.6742, 0], ["V", "2b", 0, 0, 0.5], ["Si", "4h", 0.372, 0.872, 0.5]], "relaxed_in": "r²SCAN", "starting_structure": "a calculated one from the Alexandria database"}, "ground_state": {"method": "r²SCAN", "program": "dft", "energy_above_hull_meV_per_atom": 57, "magnetic_order": "antiferromagnetic"}, "notes_on_the_results": {"notes": ["In the calculated order, spins are opposed in all of the V–V pairs at 3.82 Å and in half at 4.74 Å. The real crystal's pattern can be another.", "Spin–orbit coupling is added to the collinear state by second variation. In r²SCAN the spin moments within atomic spheres are V ±1.38 μB.", "The easiest direction is c. Spins along [1 −1 0] cost 0.053 meV per magnetic atom more, and along [110], the hardest, 0.106. The barrier between the first two is K = 0.099 MJ/m³, to within about 0.015 from the k-points and how they are summed. The order has less symmetry than the crystal, and these directions are for one of its domains.", "In meV per magnetic atom, the energy along [1 −1 0] less that along c is made of +0.068 from spin–orbit coupling in second variation with smearing, −0.011 from removing the smearing and −0.004 from the dipolar fields between the atoms (without a sample's shape). Half the change in each element's spin–orbit energy is Zr +0.084, V −0.014, Si +0.001. That splits what two elements cause together equally between them, and would add up to the first part if second order were exact.", "Orbital moments are means over a site's atoms, projected on orthogonalised (Löwdin) atomic orbitals, in second variation, and positive where parallel to the atom's spin.", "The dipolar part is summed over the spin density of the run without spin–orbit coupling. It leaves out each atom's field on itself, taking an atom to be all the points that lie nearest to it. With touching spheres as the atoms, it would be −0.002 meV per magnetic atom, in place of −0.004.", "In its projected form, r²SCAN sees the spin density only along the direction that is being tested, so a tilt of the spins away from that direction has no exchange field. Symmetry lets the spins cant when they lie along some of these directions. The projected form leaves out the energy of that canting, which can exceed the whole anisotropy, and reverse its sign.", "The finest k-mesh has 1,000 points. The directions' energies are summed on it by tetrahedra, which have no smearing but converge more slowly with the k-mesh. The density, the spin and orbital moments and the elements' shares have a Gaussian smearing of 0.1 eV. The PAW data and the cutoff, of 429 eV, are the defaults of the DFT code."]}, "run_times": {"this_property": ["r²SCAN single point (20 atoms, 5×5×5 k-mesh, spin-polarised): 18 s on 8 vCPUs (Intel Xeon).", "NumPy and SciPy, dipolar sum over the spin density: 7 s on 8 vCPUs (Intel Xeon).", "r²SCAN single point with force-theorem magnetic anisotropy, continued from the converged state (20 atoms, 5×5×5 k-mesh, 10×10×10 k-mesh for the non-self-consistent bands, spin-polarised): 3.1 min on 8 vCPUs (Intel Xeon).", "Together these used 28 vCPU-minutes."]}}